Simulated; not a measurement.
{"formula": "C5H11F4N2P", "space_group": "P-1", "property": "electric field gradients and quadrupole couplings", "method": {"name": "r²SCAN+rVV10", "program": "dft", "known_error": "In our tests on 74 crystals, 83 quadrupole couplings of various elements lay typically 10% from the measured ones, and within 25% four times in five, though small ones can be far off."}, "notes": ["The gradients are for atoms at rest. Vzz is the tensor's principal value of largest size. A coupling is the size of eQVzz/h, for the isotope's tabulated quadrupole moment Q (Stone, IAEA, INDC(NDS)-0833, 2021). A site's number counts its element's sites in the structure's order.", "Our tests had no ²H, and no ¹⁴N in a molecule. Where water or a CH₃, NH₃ or NH₄ group turns, a measured coupling is an average, and can be far smaller.", "The remaining notes are on the crystal's structure and ground state.", "In a crystal of molecules, the gap in r²SCAN+rVV10 was typically 35 to 45% narrower than by G₀W₀ in our tests."], "caution": "Some of these results are doubtful; see the notes after them.", "values": {"sites": {"C1": {"Vzz_1e21_V_per_m2": 3.41, "asymmetry": 0.99}, "C2": {"Vzz_1e21_V_per_m2": 3.22, "asymmetry": 0.35}, "C3": {"Vzz_1e21_V_per_m2": 3.58, "asymmetry": 0.22}, "C4": {"Vzz_1e21_V_per_m2": 3.75, "asymmetry": 0.2}, "C5": {"Vzz_1e21_V_per_m2": 3.24, "asymmetry": 0.36}, "H1": {"Vzz_1e21_V_per_m2": 2.71, "asymmetry": 0.05, "isotope": "2H", "quadrupole_coupling_size_MHz": 0.187, "highest_NQR_line_MHz": 0.143}, "H2": {"Vzz_1e21_V_per_m2": 2.85, "asymmetry": 0.07, "isotope": "2H", "quadrupole_coupling_size_MHz": 0.197, "highest_NQR_line_MHz": 0.151}, "H3": {"Vzz_1e21_V_per_m2": 2.71, "asymmetry": 0.04, "isotope": "2H", "quadrupole_coupling_size_MHz": 0.187, "highest_NQR_line_MHz": 0.142}, "H4": {"Vzz_1e21_V_per_m2": 2.74, "asymmetry": 0.06, "isotope": "2H", "quadrupole_coupling_size_MHz": 0.189, "highest_NQR_line_MHz": 0.145}, "H5": {"Vzz_1e21_V_per_m2": 2.74, "asymmetry": 0.08, "isotope": "2H", "quadrupole_coupling_size_MHz": 0.189, "highest_NQR_line_MHz": 0.146}, "H6": {"Vzz_1e21_V_per_m2": 2.76, "asymmetry": 0.07, "isotope": "2H", "quadrupole_coupling_size_MHz": 0.191, "highest_NQR_line_MHz": 0.146}, "H7": {"Vzz_1e21_V_per_m2": 2.67, "asymmetry": 0.04, "isotope": "2H", "quadrupole_coupling_size_MHz": 0.184, "highest_NQR_line_MHz": 0.14}, "H8": {"Vzz_1e21_V_per_m2": 2.71, "asymmetry": 0.06, "isotope": "2H", "quadrupole_coupling_size_MHz": 0.188, "highest_NQR_line_MHz": 0.144}, "H9": {"Vzz_1e21_V_per_m2": 2.85, "asymmetry": 0.06, "isotope": "2H", "quadrupole_coupling_size_MHz": 0.197, "highest_NQR_line_MHz": 0.151}, "H10": {"Vzz_1e21_V_per_m2": 2.69, "asymmetry": 0.06, "isotope": "2H", "quadrupole_coupling_size_MHz": 0.186, "highest_NQR_line_MHz": 0.142}, "H11": {"Vzz_1e21_V_per_m2": 1.71, "asymmetry": 0.01, "isotope": "2H", "quadrupole_coupling_size_MHz": 0.118, "highest_NQR_line_MHz": 0.089}, "P": {"Vzz_1e21_V_per_m2": -11.9, "asymmetry": 0.01}, "N1": {"Vzz_1e21_V_per_m2": -8.01, "asymmetry": 0.1, "Vzz_axis": "at 89° to its shortest bond (to C)", "isotope": "14N", "quadrupole_coupling_size_MHz": 3.96, "highest_NQR_line_MHz": 3.07}, "N2": {"Vzz_1e21_V_per_m2": -8.45, "asymmetry": 0.09, "Vzz_axis": "at 85° to its shortest bond (to C)", "isotope": "14N", "quadrupole_coupling_size_MHz": 4.17, "highest_NQR_line_MHz": 3.22}, "F1": {"Vzz_1e21_V_per_m2": 17.0, "asymmetry": 0.06}, "F2": {"Vzz_1e21_V_per_m2": 16.8, "asymmetry": 0.08}, "F3": {"Vzz_1e21_V_per_m2": 17.1, "asymmetry": 0.03}, "F4": {"Vzz_1e21_V_per_m2": 16.8, "asymmetry": 0.06}}}, "structure": {"cell": {"a": 7.147, "b": 7.329, "c": 8.393, "alpha": 75.88, "beta": 77.75, "gamma": 62.92}, "sites": [["C", "2i", 0.0632, 0.4501, 0.2526], ["C", "2i", 0.1027, 0.2019, 0.722], ["C", "2i", 0.2283, 0.659, 0.612], ["C", "2i", 0.2633, 0.6695, 0.1307], ["C", "2i", 0.2537, 0.3025, 0.6441], ["H", "2i", 0.0629, 0.1421, 0.6332], ["H", "2i", 0.1158, 0.8201, 0.607], ["H", "2i", 0.161, 0.0775, 0.8262], ["H", "2i", 0.2264, 0.7573, 0.0074], ["H", "2i", 0.2863, 0.7654, 0.1989], ["H", "2i", 0.3158, 0.6365, 0.4894], ["H", "2i", 0.3111, 0.2864, 0.5148], ["H", "2i", 0.3395, 0.6204, 0.6996], ["H", "2i", 0.4061, 0.5281, 0.1208], ["H", "2i", 0.3898, 0.2433, 0.7123], ["H", "2i", 0.4069, 0.0154, 0.1199], ["P", "2i", 0.262, 0.1984, 0.1774], ["N", "2i", 0.0875, 0.6248, 0.2186], ["N", "2i", 0.123, 0.5224, 0.6589], ["F", "2i", 0.0655, 0.1818, 0.1191], ["F", "2i", 0.2264, 0.0656, 0.3621], ["F", "2i", 0.2929, 0.3375, -0.0039], ["F", "2i", 0.454, 0.2193, 0.2409]], "relaxed_in": "r²SCAN+rVV10", "starting_structure": "a measured one from the Crystallography Open Database"}, "ground_state": {"method": "r²SCAN+rVV10", "program": "dft", "energy_above_hull_meV_per_atom": 162, "magnetic_order": "none"}, "notes_on_the_results": {"notes": ["By Löwdin's projections, N1's p orbital along the axis of Vzz holds 1.53 electrons, and the two across it 1.17 each on average; N2's p orbital along the axis of Vzz holds 1.55 electrons, and the two across it 1.17 each on average. These counts move charge from anions to cations, so they compare only between sites with like neighbours, and to about 0.03 electron. In our tests such counts followed large changes of a gradient, but not always those of about 10%.", "Where the asymmetry is near 1, Vzz's sign and axis say little.", "The remaining notes are on the crystal's structure and ground state.", "Its volume ends 8% smaller than in the measured structure from which it began. The calculation leaves out thermal and zero-point expansion."]}, "run_times": {"this_property": ["r²SCAN+rVV10 single point with electric field gradients (46 atoms, 120 k-points): 28 s on 16 vCPUs (AMD EPYC).", "r²SCAN+rVV10 single point (46 atoms, 120 k-points): 28 s on 16 vCPUs (Intel Xeon).", "Together these used 15 vCPU-minutes."]}}